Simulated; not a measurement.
{"formula": "Na2CuSbS3", "space_group": "P2_1/c", "property": "Bader charges", "method": {"name": "r²SCAN, with Bader's analysis of the density", "program": "our DFT code", "known_error": "In our tests on over 100 crystals, our DFT code's and VASP's mean charges of an element differed by 0.01 e in the median, and by about 0.3 e at most, in perchlorates, where our DFT code's match a calculation with all the electrons."}, "notes": ["Sites are numbered by element in the order of the structure's list, and are given only where an element's atoms differ by 0.05 e or more.", "A Bader charge is not an oxidation state: in a salt it's usually smaller, and in an alloy it also counts how the atoms share the space.", "Our own script averages the atoms' charges, and gives any maximum of the density on a bond between two like atoms of a non-metal or metalloid to those atoms.", "The values leave out spin–orbit coupling.", "The remaining notes are on the crystal's structure and ground state.", "r²SCAN puts Cu's and Ag's filled d levels too high, so such a compound's gap is typically 0.6 to 1.1 eV too narrow, and can close."], "values": {"mean_charges_e": {"Na": 0.87, "Cu": 0.42, "Sb": 1.12, "S": -1.09}, "charges_of_unlike_sites_e": {"S1": -1.16, "S2": -1.02, "S3": -1.09}, "mean_basin_volumes_Å3": {"Na": 9.7, "Cu": 14.8, "Sb": 24.1, "S": 32.1}}, "structure": {"cell": {"a": 5.852, "b": 16.945, "c": 7.035, "beta": 117.46}, "sites": [["Na", "4e", 0.0718, 0.1145, 0.1179], ["Na", "4e", 0.3446, 0.0392, 0.6926], ["Cu", "4e", 0.3934, 0.2154, 0.9064], ["Sb", "4e", 0.2442, 0.6731, 0.0184], ["S", "4e", 0.1591, 0.5557, 0.8048], ["S", "4e", 0.2078, 0.1979, 0.5476], ["S", "4e", 0.4169, 0.6125, 0.3719]], "relaxed_in": "r²SCAN", "starting_structure": "a calculated one from the Materials Project"}, "ground_state": {"method": "r²SCAN", "program": "our DFT code", "energy_above_hull_meV_per_atom": 0, "magnetic_order": "none"}, "run_times": {"this_property": ["Our DFT code, r²SCAN single point with Bader charges (28 atoms, 84 k-points): 32 s on 16 vCPUs (AMD EPYC)."]}}